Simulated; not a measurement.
{"material": "amorphous Hf₉₁Al₉ oxide", "family": "amorphous high-κ oxides", "design": {"base": "Hf", "second": "Al", "second_percent": 9, "third": null, "third_percent": 0, "fourth": null, "fourth_percent": 0, "nitrogen": 0}, "nominal_atomic_percent": {"Al": 3.05, "Hf": 30.8, "O": 66.16}, "method": "One cell of this glass, which learned potentials quenched from the melt and DFT then relaxed. One cell's values scatter about the glass's. Springs kept the hot anions from pairing. So fast a quench leaves more disorder than a real glass has, and the composition may really crystallise or unmix. VASP then calculated the cells in r²SCAN+rVV10 at one k-point, without spin. A cell counts as relaxed if no force is over 0.15 eV/Å. A learned potential proposes how the ions follow a strain or a field, and directions in which it slides are pinned. That can leave one cell's modulus a fifth too high. The moduli are Voigt's averages, an upper bound. Neighbours are counted within 1.32 times the cation's usual distance to its three nearest anions, and their means are over the cations. The mean bond length averages each kind of bond's median. The formation energy is from the elements' crystals and molecules, whose runs had their own cutoff and k-meshes, with no correction. The electrons' responses are plain r²SCAN's. The spectrum is of independent electrons on a finer mesh, with the empty bands raised by HSE06's shift. Tauc's line is fitted where α is 30,000 to 200,000 per cm, and no gap is given where it ends well below the cells' lowest transitions. The index is at 633 nm, from ε∞ in a finite field, with that spectrum's dispersion.", "check_against_measurements": {"summary": "Against measurements on dense films and bulk glasses of oxides and oxynitrides, this method's mean error, and its root-mean-square error in a change, were: density 1% low and 5% (45 cases); Young's modulus 18% low and 21% (29 cases); index 1% high and 3% (34 cases); dielectric constant κ 3% low and 37% (76 cases); Tauc gap 13% low and 23% (31 cases, and 1 with no value). Over amorphous materials of all sorts, they were 1% high and 2% for 50 bond lengths, and 1% high and 13% for 53 coordination numbers. No formation energy or thermal conductivity was compared.", "properties": {"density": {"bar": "met", "least_change_taken_as_resolved": "12%"}, "Young's modulus": {"bar": "missed, with an error in a change of 21% (23% among films), against a bar of 11% and 64% for predicting no change", "least_change_taken_as_resolved": "26%"}, "refractive index": {"bar": "missed, with an error in a change of 4.1% among films, against a bar of 3.5% and 19% for predicting no change", "least_change_taken_as_resolved": "7%"}, "dielectric constant κ": {"bar": "missed, with an error in a change of 37% (45% among films), against a bar of 15% and 90% for predicting no change", "least_change_taken_as_resolved": "57%"}, "Tauc gap": {"bar": "missed, with an error in a change of 23%, against a bar of 9% and 39% for predicting no change", "least_change_taken_as_resolved": "26%"}, "mean bond length": {"bar": "missed, with an error in a change of 2.7% among films, against a bar of 2% and 22% for predicting no change", "least_change_taken_as_resolved": "4%"}, "mean coordination number": {"bar": "missed, with an error in a change of 13% (15% among films), against a bar of 10% and 69% for predicting no change", "least_change_taken_as_resolved": "17%"}}}, "atoms_in_the_cell": {"Al": 4, "Hf": 30, "O": 66}, "density_g_per_cm3": 8.918, "youngs_modulus_gpa": 133.247, "mean_coordination": 6.088, "mean_bond_length_angstrom": 2.075, "formation_energy_ev_per_atom": -3.646, "bulk_modulus_gpa": 132.242, "shear_modulus_gpa": 50.015, "failures": [], "structure_from_the_learned_potential": {"cubic_cell_side_angstrom": 10.694, "positions_angstrom": {"Al": [[4.129, 10.511, 2.964], [2.276, 8.112, 1.665], [3.9, 2.774, 10.217], [4.967, 3.861, 7.877]], "Hf": [[7.208, 7.476, 10.082], [0.416, 2.483, 6.604], [10.276, 6.054, 0.156], [4.625, 5.333, 2.411], [0.737, 5.639, 7.336], [8.0, 6.481, 2.692], [6.872, 4.152, 10.57], [0.005, 2.886, 9.956], [2.584, 8.311, 5.16], [6.588, 9.946, 7.226], [4.631, 7.074, 8.076], [10.12, 0.022, 1.869], [7.526, 4.416, 5.453], [7.207, 9.466, 1.965], [8.742, 7.761, 5.909], [7.94, 2.334, 7.841], [9.651, 3.381, 2.766], [4.474, 9.657, 10.211], [5.717, 7.826, 4.889], [6.175, 2.108, 3.201], [1.567, 8.19, 9.063], [2.016, 2.646, 3.205], [3.487, 1.057, 6.043], [2.119, 0.491, 0.47], [3.424, 4.68, 5.486], [0.548, 10.033, 6.63], [9.183, 10.466, 9.384], [8.492, 0.355, 4.986], [0.258, 6.485, 4.07], [2.909, 5.58, 10.338]], "O": [[3.63, 7.689, 9.799], [7.235, 6.356, 4.948], [3.515, 9.468, 1.409], [10.64, 6.794, 8.872], [5.832, 0.177, 2.355], [1.293, 7.346, 0.322], [0.118, 9.589, 8.612], [6.967, 9.526, 5.09], [5.622, 3.04, 9.401], [9.791, 3.774, 0.878], [8.172, 1.912, 3.538], [2.04, 8.657, 7.198], [1.085, 4.78, 10.5], [7.195, 1.153, 6.253], [4.134, 2.948, 6.54], [3.971, 4.13, 0.787], [4.666, 5.389, 6.916], [2.452, 6.32, 8.329], [3.419, 6.574, 1.498], [5.846, 5.993, 9.416], [1.995, 2.38, 10.466], [5.614, 8.811, 8.732], [0.587, 4.224, 3.578], [4.47, 6.2, 4.247], [0.187, 1.73, 2.591], [8.508, 10.46, 0.649], [0.243, 8.314, 5.489], [7.414, 0.492, 8.676], [6.75, 3.905, 7.266], [9.822, 6.0, 6.066], [9.19, 7.546, 3.972], [8.463, 4.672, 3.607], [8.328, 8.672, 9.071], [0.055, 3.92, 8.226], [10.358, 0.879, 5.456], [1.904, 6.244, 5.492], [9.873, 1.527, 8.236], [9.039, 3.165, 6.17], [0.999, 9.656, 1.555], [10.667, 0.87, 10.68], [1.925, 2.189, 5.0], [3.471, 3.985, 3.505], [2.888, 1.072, 2.292], [9.01, 9.705, 6.598], [8.34, 5.719, 10.273], [4.149, 0.979, 10.496], [8.348, 3.062, 9.7], [6.464, 5.574, 1.558], [1.697, 4.076, 6.461], [4.788, 0.027, 7.094], [8.352, 7.791, 1.118], [1.689, 7.658, 3.292], [4.527, 1.16, 4.237], [4.176, 9.026, 3.984], [8.826, 10.03, 3.214], [1.687, 1.076, 7.293], [6.537, 7.882, 2.994], [6.03, 3.717, 4.387], [2.186, 10.258, 5.226], [6.05, 8.798, 0.47], [6.839, 7.819, 6.849], [6.45, 2.977, 1.487], [10.108, 6.124, 2.166], [3.496, 4.085, 9.014], [4.256, 7.935, 6.294], [2.48, 9.913, 9.702]]}}, "structure_relaxed_by_dft": {"cubic_cell_side_angstrom": 10.667, "positions_angstrom": {"Al": [[4.116, 10.479, 2.952], [2.255, 8.101, 1.667], [3.891, 2.775, 10.194], [4.963, 3.859, 7.864]], "Hf": [[7.154, 7.467, 10.037], [0.427, 2.479, 6.591], [10.235, 6.071, 0.135], [4.611, 5.331, 2.396], [0.74, 5.631, 7.299], [7.99, 6.473, 2.67], [6.864, 4.154, 10.536], [10.652, 2.895, 9.932], [2.578, 8.267, 5.142], [6.598, 9.897, 7.234], [4.591, 7.039, 8.046], [10.101, 0.005, 1.866], [7.541, 4.439, 5.454], [7.185, 9.457, 1.959], [8.746, 7.728, 5.888], [7.92, 2.334, 7.811], [9.604, 3.343, 2.765], [4.463, 9.631, 10.171], [5.713, 7.812, 4.876], [6.127, 2.121, 3.211], [1.559, 8.179, 9.037], [2.006, 2.628, 3.195], [3.48, 1.028, 6.054], [2.112, 0.498, 0.456], [3.435, 4.623, 5.46], [0.539, 10.005, 6.616], [9.161, 10.462, 9.367], [8.462, 0.365, 4.977], [0.254, 6.425, 4.042], [2.887, 5.574, 10.317]], "O": [[3.614, 7.68, 9.781], [7.233, 6.364, 4.918], [3.505, 9.449, 1.395], [10.602, 6.791, 8.817], [5.816, 0.19, 2.353], [1.283, 7.328, 0.314], [0.111, 9.568, 8.599], [6.939, 9.514, 5.084], [5.618, 3.028, 9.377], [9.742, 3.768, 0.886], [8.13, 1.914, 3.532], [2.037, 8.618, 7.178], [1.055, 4.772, 10.461], [7.162, 1.152, 6.247], [4.15, 2.914, 6.539], [3.96, 4.128, 0.79], [4.657, 5.368, 6.882], [2.448, 6.305, 8.314], [3.395, 6.573, 1.496], [5.807, 5.953, 9.394], [1.993, 2.396, 10.452], [5.616, 8.741, 8.722], [0.58, 4.202, 3.569], [4.458, 6.181, 4.236], [0.191, 1.712, 2.593], [8.493, 10.433, 0.651], [0.234, 8.251, 5.515], [7.394, 0.503, 8.664], [6.752, 3.926, 7.264], [9.78, 5.93, 6.014], [9.189, 7.533, 3.945], [8.466, 4.679, 3.602], [8.28, 8.68, 9.032], [0.041, 3.916, 8.191], [10.338, 0.875, 5.441], [1.902, 6.199, 5.468], [9.853, 1.521, 8.21], [9.027, 3.141, 6.139], [1.005, 9.611, 1.543], [10.644, 0.881, 10.666], [1.945, 2.198, 5.003], [3.476, 3.96, 3.475], [2.883, 1.056, 2.293], [8.984, 9.684, 6.572], [8.307, 5.711, 10.221], [4.137, 0.985, 10.468], [8.345, 3.045, 9.673], [6.455, 5.579, 1.541], [1.727, 4.056, 6.485], [4.778, 0.001, 7.127], [8.337, 7.778, 1.091], [1.675, 7.631, 3.29], [4.505, 1.146, 4.245], [4.161, 8.997, 3.965], [8.8, 10.012, 3.212], [1.687, 1.059, 7.284], [6.527, 7.872, 2.98], [6.024, 3.737, 4.402], [2.17, 10.218, 5.216], [6.025, 8.78, 0.476], [6.841, 7.785, 6.828], [6.431, 2.996, 1.5], [10.088, 6.113, 2.142], [3.494, 4.09, 8.995], [4.255, 7.92, 6.278], [2.471, 9.9, 9.662]]}}, "run_times": ["melt and quench on the learned potential PET-MAD-S 1.6 (with VASP's single points, to correct its pressure), 2 runs (98 to 103 atoms): 5,859 to 6,130 s each on 4 vCPUs (AMD EPYC).", "r²SCAN+rVV10 relaxation in VASP, 6 runs (98 to 103 atoms): 301 to 1,627 s each on 16 vCPUs (AMD EPYC, Intel Xeon).", "r²SCAN response to a field in VASP, 4 runs (98 to 103 atoms): 829 to 1,799 s each on 16 vCPUs (AMD EPYC, Intel Xeon).", "r²SCAN+rVV10 force constants in VASP, 4 runs (98 to 103 atoms): 708 to 1,133 s each on 16 vCPUs (AMD EPYC).", "r²SCAN+rVV10 elastic constants in VASP, 6 runs (98 to 103 atoms): 741 to 1,179 s each on 16 vCPUs (AMD EPYC, Intel Xeon).", "HSE06 levels in VASP, 4 runs (98 to 103 atoms): 182 to 392 s each on 16 vCPUs (AMD EPYC, Intel Xeon).", "r²SCAN optical spectrum in VASP, 4 runs (98 to 103 atoms): 512 to 831 s each on 16 vCPUs (AMD EPYC).", "melt and quench on the learned potential PET-MAD-S 1.6, 4 runs (98 to 100 atoms): 3,828 to 9,677 s each on 4 vCPUs (AMD EPYC, Intel Xeon)."]}